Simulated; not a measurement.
{"formula": "Sr3Cu2O5", "space_group": "Immm", "property": "infrared spectrum", "method": {"name": "PBEsol+U (U = 7 eV on Cu), from the harmonic vibrations at Γ and the Born charges", "program": "dft", "known_error": "In our tests of r²SCAN on 200 measured infrared and Raman lines of 41 crystals, half of the frequencies were within 1.6% and nine in ten within 7%, soft ones worst, but no intensity was compared with a measurement; none of those tests was in PBEsol+U."}, "notes": ["By symmetry, the optical modes are 4Ag + 4B2g + 4B3g, seen in Raman spectra alone; and 5B1u + 5B2u + 5B3u, seen in infrared spectra alone.", "The magnetic order has less symmetry than the atoms, and the modes are averaged over its domains, so any splitting that it causes is left out.", "The lines are at their harmonic, transverse frequencies. Stability away from Γ wasn't calculated. Only some are described one by one, mostly the strongest. Intensities are areas, averaged over directions and for a mole of the formula as it's written. A relative one has the largest as 100, and is null where symmetry forbids the line. Brackets give the direction of the field that is absorbed. Only the main shares of the kinetic energy are given. A line with no motion named may still stretch bonds.", "The remaining notes are on the crystal's structure and ground state.", "r²SCAN can choose the wrong magnetic order, or give one to a crystal that really has none."], "caution": "Some of these results are doubtful; see the notes after them.", "values": {"infrared_active_lines": 15, "strongest_line_cm-1": 525, "its_intensity_km_per_mol": 1328, "total_intensity_km_per_mol": 5794, "highest_polar_longitudinal_frequency_cm-1": 569, "lines": [{"frequency_cm-1": 82, "symmetry": "B2g", "relative_intensity": null, "raman_active": true, "kinetic_energy": "Sr 57%, Cu 27%, O 16%"}, {"frequency_cm-1": 147, "symmetry": "B3u (∥ a)", "relative_intensity": 16, "raman_active": false, "kinetic_energy": "Cu 48%, Sr 39%"}, {"frequency_cm-1": 171, "symmetry": "B2u (∥ b)", "relative_intensity": 15, "raman_active": false, "kinetic_energy": "Sr 44%, Cu 44%"}, {"frequency_cm-1": 192, "symmetry": "B1u (∥ c)", "relative_intensity": 18, "raman_active": false, "kinetic_energy": "Cu 45%, Sr 43%"}, {"frequency_cm-1": 272, "symmetry": "B3u (∥ a)", "relative_intensity": 62, "raman_active": false, "kinetic_energy": "O 83%"}, {"frequency_cm-1": 308, "symmetry": "B2u (∥ b)", "relative_intensity": 67, "raman_active": false, "kinetic_energy": "O 84%"}, {"frequency_cm-1": 346, "symmetry": "B1u (∥ c)", "relative_intensity": 46, "raman_active": false, "kinetic_energy": "O 86%"}, {"frequency_cm-1": 445, "symmetry": "B1u (∥ c)", "relative_intensity": 85, "raman_active": false, "kinetic_energy": "O 92%", "motion": "stretches Cu–O"}, {"frequency_cm-1": 524, "symmetry": "B1u (∥ c)", "relative_intensity": 17, "raman_active": false, "kinetic_energy": "O 91%", "motion": "stretches Cu–O"}, {"frequency_cm-1": 525, "symmetry": "B2u (∥ b)", "relative_intensity": 100, "raman_active": false, "kinetic_energy": "O 87%", "motion": "stretches Cu–O"}], "all_absorbing_lines_cm-1": [82, 105, 147, 171, 171, 174, 190, 192, 272, 286, 308, 346, 445, 524, 525], "their_relative_intensities": [0, 0, 16, 0, 15, 0, 8, 18, 62, 3, 67, 46, 85, 17, 100]}, "structure": {"cell": {"a": 3.483, "b": 3.918, "c": 20.451}, "sites": [["Sr", "2a", 0, 0, 0], ["Sr", "4i", 0, 0, 0.186], ["Cu", "4i", 0, 0, 0.4043], ["O", "2c", 0.5, 0.5, 0], ["O", "4i", 0, 0, 0.309], ["O", "4j", 0.5, 0, 0.0954]], "relaxed_in": "r²SCAN", "starting_structure": "a calculated one, made by putting other elements into a structure from the Materials Project or the Crystallography Open Database and relaxing it with the learned potential PET-OMat"}, "ground_state": {"method": "r²SCAN", "program": "dft", "energy_above_hull_meV_per_atom": 3, "magnetic_order": "antiferromagnetic"}, "notes_on_the_results": {"notes": ["Perturbation theory here doesn't take r²SCAN with spin, so the crystal was relaxed again in PBEsol+U, with a U of 7 eV on Cu. These results are for that crystal, and the structure that is given is the one from which it began. The new cell is 1.3% smaller, and its gap on the k-mesh is 0.95 eV.", "The second strongest line, at 445 cm⁻¹, is 85% as strong as the strongest, so a small error could make them change places.", "The Born charges, as means over directions and each element's atoms, are 2.51 for Sr, 1.63 for Cu and −2.16 for O.", "The remaining notes are on the crystal's structure and ground state.", "Without a U, the gap in r²SCAN of a compound with moments on an open d shell can be several times too narrow."]}, "run_times": {"this_property": ["PBEsol+U single point, 4 runs (20 atoms, spin-polarised): from 5 s (20 k-points, light settings) to 45 s (40 k-points) on 4 vCPUs, summing to 86 s.", "PBEsol+U single point, 2 runs (20 atoms, spin-polarised): 12 s (162 k-points) and 30 s (160 k-points) on 16 vCPUs (AMD EPYC).", "PBEsol+U search for the lowest filling of the orbitals, 2 runs (20 atoms, 10 k-points, spin-polarised, light settings): 4 to 12 s each on 4 vCPUs.", "PBEsol+U relaxation (20 atoms, 72 k-points, spin-polarised, 6 steps): 92 s on 16 vCPUs (AMD EPYC).", "PBEsol+U single point with band energies, 3 runs (20 atoms, 162 k-points, spin-polarised): from 35 s (bands at 60 k-points) to 46 s (bands at 149 k-points) on 16 vCPUs (AMD EPYC), summing to 2.0 min.", "PBEsol+U DFPT Γ-point phonons, permittivity and Born charges with their ground state (20 atoms, 108 k-points, spin-polarised): 1.8 h on 16 vCPUs (AMD EPYC).", "Together these used 30 vCPU-hours."]}}